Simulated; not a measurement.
{"formula": "SrMgAu", "space_group": "Pnma", "property": "Bader charges", "method": {"name": "r²SCAN, with Bader's analysis of the density", "program": "our DFT code", "known_error": "In our tests on over 100 crystals, our DFT code's and VASP's mean charges of an element differed by 0.01 e in the median, and by about 0.3 e at most, in perchlorates, where our DFT code's match a calculation with all the electrons."}, "notes": ["A Bader charge is not an oxidation state: in a salt it's usually smaller, and in an alloy it also counts how the atoms share the space.", "Our own script averages the atoms' charges, and gives any maximum of the density on a bond between two like atoms of a non-metal or metalloid to those atoms.", "Electrons between the atoms, as in an electride, count as an atom's unless the density has a maximum there.", "The values leave out spin–orbit coupling."], "values": {"mean_charges_e": {"Sr": 1.32, "Mg": 1.25, "Au": -2.57}, "mean_basin_volumes_Å3": {"Sr": 20.8, "Mg": 10.7, "Au": 47.4}}, "structure": {"cell": {"a": 7.726, "b": 4.573, "c": 8.926}, "sites": [["Sr", "4c", 0.0345, 0.25, 0.1768], ["Mg", "4c", 0.1347, 0.25, 0.559], ["Au", "4c", 0.2753, 0.25, 0.8788]], "relaxed_in": "r²SCAN", "starting_structure": "a calculated one from the Materials Cloud three-dimensional crystals database, as copied in the data set Massive Atomic Diversity"}, "ground_state": {"method": "r²SCAN", "program": "our DFT code", "energy_above_hull_meV_per_atom": 0, "magnetic_order": "none"}, "run_times": {"this_property": ["Our DFT code, r²SCAN single point with Bader charges (12 atoms, 320 k-points): 10 s on 16 vCPUs (AMD EPYC)."]}}